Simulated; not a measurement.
{"formula": "Sr2AuO3", "space_group": "Immm", "property": "relaxed structure and formation energy", "method": {"name": "r²SCAN", "program": "dft", "known_error": "On oxides and halides in our tests, it missed measured formation enthalpies by 0.07 eV per atom and volumes by 1% on average. Its competing phases and elements may have used any of our builds. Put on one zero, their energies agreed within 0.13 meV per atom in nine of ten, but about one magnetic run in fifty ended in another state."}, "notes": ["A learned potential took the relaxation's first steps, and DFT finished it. No distortion of lower symmetry was looked for, except any that an order of spins or orbitals brings, so the crystal may be unstable against one.", "The values with spin–orbit coupling rest on a further run, with no atom moved. All the others leave it out.", "The hull is built from a list of measured and predicted phases of these elements, in the same method. Most of those were relaxed by a learned potential and then loosely by DFT, which in a few left the potential's cell as it was.", "In our tests the cohesive energies of 22 transition metals missed by 0.4 eV per atom on average, and a compound carries its elements' errors in proportion.", "The states at the Fermi level are averaged over about 0.1 eV.", "A label such as O1 counts that element's sites, in the structure's order.", "The formation energy is relative to fcc Sr (ferromagnetic in r²SCAN, unlike the real metal; the moments lower that metal by about 8 meV per Sr atom), fcc Au and O₂ molecules.", "Our list of phases has no other structure of this formula, so none was compared."], "structure": {"cell": {"a": 3.494, "b": 4.316, "c": 12.733}, "sites": [["Sr", "4i", 0, 0, 0.3532], ["Au", "2a", 0, 0, 0], ["O", "2d", 0.5, 0, 0.5], ["O", "4i", 0, 0, 0.163]], "relaxed_in": "r²SCAN", "before_relaxation": {"source": "a calculated one from the Alexandria database", "space_group": "Immm", "cell": {"a": 3.553, "b": 4.374, "c": 12.818}, "sites": [["Sr", "4i", 0, 0, 0.3532], ["Au", "2a", 0, 0, 0], ["O", "2d", 0.5, 0, 0.5], ["O", "4i", 0, 0, 0.1637]]}}, "values": {"formation_energy_eV_per_atom": -2.082, "energy_above_hull_meV_per_atom": 81, "cohesive_energy_eV_per_atom": 4.67, "band_gap_eV": 0.0, "states_at_fermi_level_per_eV_per_atom": 0.07, "unenhanced_sommerfeld_coefficient_mJ_per_K2_per_mol_of_atoms": 0.17, "density_g_per_cm3": 7.27, "volume_Å3_per_atom": 16.0, "magnetic_order": "none", "formation_energy_with_spin_orbit_eV_per_atom": -2.088, "band_gap_with_spin_orbit_eV": 0.0, "states_at_fermi_level_with_spin_orbit_per_eV_per_atom": 0.07, "dimensions_of_bonding": 3, "is_polar": false, "nearest_neighbours_Å": {"Au–O": 2.08, "Sr–O": 2.42}, "neighbours": {"Sr": "7 O (1 at 2.42, 2 at 2.56 and 4 at 2.78 Å)", "Au": "4 O (2 at 2.08 and 2 at 2.16 Å) [AuO₄ square]", "O1": "2 Au at 2.16 Å (180° apart) and 4 Sr at 2.56 Å", "O2": "1 Au at 2.08 Å and 5 Sr (1 at 2.42 and 4 at 2.78 Å)"}, "shortest_distances_of_other_pairs_Å": {"Sr–Au": 3.35, "Sr–Sr": 3.49, "Au–Au": 3.49}, "lowest_mixture_of_other_formulas": [{"formula": "Sr5Au2O8", "space_group": "I4/mmm", "share_of_atoms": 0.833, "formation_energy_eV_per_atom": -2.2, "structure_is_from": "the Materials Project"}, {"formula": "SrO", "space_group": "Fm-3m", "share_of_atoms": 0.111, "formation_energy_eV_per_atom": -2.976, "structure_is_from": "the Materials Project"}, {"formula": "Au", "share_of_atoms": 0.056}], "energy_above_that_mixture_meV_per_atom": 81}, "notes_on_the_results": {"notes": ["Through its 7 O, Sr shares faces with 2 Sr, edges with 7 Sr and 4 Au, and corners with 6 Sr and 1 Au. Through its 4 O, Au shares edges with 8 Sr, and corners with 2 Sr and 2 Au (Au–O–Au 180°).", "The relaxed crystal is itself among the listed phases, one built by analogy with a form of Sr₂CuO₃.", "No lower state came from starting with parallel or opposed spins. The relaxation ended with a net 0.09 μB in its cell of 6 atoms, which counts as only a trace, so the final run had no spin."]}, "run_times": {"relaxation_and_ground_state": ["The learned potential PET-MAD, first guess at the structure, which DFT may not use (6 atoms): 18 s on 4 vCPUs (Intel Xeon).", "r²SCAN single point, 10 runs: from 6 s (6 atoms, 240 k-points, light settings) to 18 s (12 atoms, 120 k-points, spin-polarised, light settings) on 4 vCPUs (AMD EPYC), summing to 1.9 min.", "r²SCAN single point (12 atoms, 144 k-points, spin-polarised, light settings): 7 s on 16 vCPUs (AMD EPYC).", "r²SCAN relaxation, 2 runs (6 atoms, 405 k-points, spin-polarised, 6 steps): 12 to 14 s each on 16 vCPUs (AMD EPYC).", "r²SCAN single point with band energies (6 atoms, 480 k-points, bands at 370 k-points): 7 s on 16 vCPUs (AMD EPYC).", "r²SCAN single point with density of states (6 atoms, 243 k-points, 1,944-point k-mesh for the density of states): 15 s on 4 vCPUs (AMD EPYC).", "r²SCAN+SOC single point with density of states (6 atoms, 243 k-points, 1,944-point k-mesh for the density of states): 16 s on 16 vCPUs (AMD EPYC).", "Together these used 25 vCPU-minutes."]}}